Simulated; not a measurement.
{"formula": "Co3Ga4", "space_group": "R-3m", "property": "plasma frequency and Fermi velocity", "method": {"name": "r²SCAN", "program": "The DFT code and BoltzTraP2 26.3.1", "known_error": "In our tests on 28 metals, its plasma frequencies missed the measured ones by 13% in the median and were mostly too high, most of all in the magnets Fe and FeSn, at 1.7 and 2.6 times the measured."}, "notes": ["BoltzTraP2 interpolated the bands from 2270 irreducible k-points. The sums over the Fermi surface are at 300 K, without spin–orbit coupling, averaged over magnetic domains. The plasma frequency is Drude's, unscreened. All electrons are taken to have one mean free path λ, which isn't calculated. Correlations that make electrons heavier are left out.", "These are the figures of the magnetic order that is given, and can change much with that order.", "The remaining notes are on the crystal's structure and ground state.", "r²SCAN puts the magnetic metals Cr, Fe and Co too low in energy beside many of their compounds, so one that has been made can seem unstable, most of all where that element is among its competing phases."], "caution": "The crystal's structure or ground state is in some doubt; see the notes after the results.", "structure": {"cell": {"a": 4.016, "c": 19.319}, "sites": [["Co", "3a", 0, 0, 0], ["Co", "6c", 0, 0, 0.2544], ["Ga", "6c", 0, 0, 0.1292], ["Ga", "6c", 0, 0, 0.3811]], "relaxed_in": "r²SCAN", "starting_structure": "a calculated one from the Alexandria database"}, "values": {"plasma_frequency_eV": 3.19, "rms_fermi_velocity_1e5_m_per_s": 2.83, "resistivity_times_mean_free_path_1e-16_ohm_m2": 15.6, "lowest_plasma_frequency_eV": 2.65, "highest_plasma_frequency_eV": 3.42, "resistivity_times_mean_free_path_along_best_axis_1e-16_ohm_m2": 13.5, "resistivity_times_mean_free_path_along_worst_axis_1e-16_ohm_m2": 22.3}, "ground_state": {"method": "r²SCAN", "program": "dft", "energy_above_hull_meV_per_atom": 34, "magnetic_order": "antiferromagnetic"}, "notes_on_the_results": {"notes": ["The plasma frequency is 3.42 eV in the ab plane and 2.65 along c, with a root mean square of 3.19. On their own k-mesh, these sums have 0.63 states per eV and atom at the Fermi level.", "The resistivity times λ is 13.5 × 10⁻¹⁶ Ω m² in the ab plane and 22.3 along c, with a harmonic mean of 15.6.", "The remaining notes are on the crystal's structure and ground state.", "DFT often gives a metal weak moments that the real one lacks, so this one's may not be real.", "In its magnetic order, a distortion shifts atoms by up to 0.01 Å, which is averaged out in the structure that is given."]}, "run_times": {"this_property": ["r²SCAN single point with band energies, 11 runs (14 atoms, 648 k-points, spin-polarised): from 42 s (bands at 113 k-points) to 81 s (bands at 568 k-points) on 16 vCPUs (AMD EPYC), summing to 12 min.", "BoltzTraP2, band interpolation and Boltzmann transport, 4 runs (14 atoms, 18 bands): from 3 s (113 irreducible k-points) to 22 s (2,270 irreducible k-points) on 4 vCPUs (AMD EPYC), summing to 38 s.", "Together these used 3.2 vCPU-hours."]}}